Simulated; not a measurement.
{"step": "N2* → 2 N*", "face": "Co(0001)", "about": "Part of a network of reactions for the thermal atomic layer deposition of Co on itself. The slab was cut from the crystal at rev-vdW-DF2's lattice (a = 2.478, c = 4.003 Å), and is 6.0 Å thick, with its lowest 50% of atoms held. It's a magnet in rev-vdW-DF2, with up to 1.7 μB on an atom, and the learned potentials that proposed its structures take no spin. In rev-vdW-DF2's tests of this slab with Cl, CO and an adatom, a finer k-mesh than the energies' moved an energy of adsorption by up to 0.02 eV (1.2%), a wider cell (where the site was the same) by 0.01 eV (0.7%), and more held layers by 0.02 eV (0.9%), where the percentages are of those energies' mean size. r²SCAN+rVV10 makes the clean slab a stronger magnet than rev-vdW-DF2 does (1.80 μB an atom against 1.67), and can stand apart on it: counted from CH₄ and H₂, it puts a C atom 0.67 eV higher, against at most 0.13 on the pure metals without spin.", "method": "Plane-wave PAW DFT in our DFT code. rev-vdW-DF2 made the structures and vibrations, from starts that learned potentials proposed, and r²SCAN+rVV10, optB88-vdW and RPBE are single points on those structures. optB88-vdW is close kin to rev-vdW-DF2, so their agreement shows little, and RPBE has no dispersion, so it binds large fragments too weakly. A star marks what is adsorbed. Each fragment is alone in its cell on a clean face, where a film that grows is crowded and rough. Energies are electronic, with no zero-point energy unless they say so. The slab is Co64, with its lowest 32 atoms held, in a cell of 0.85 nm² by 20 Å, with a dipole correction. Its k-mesh is 2×2 shifted for structures and 3×3 shifted for energies, which are extrapolated from a Gaussian smearing of 0.2 eV. Each energy had a search for lower electronic states. rev-vdW-DF2's also tested for a magnet, and the other methods have spin only where it found one. Wavenumbers are with the slab held still, so by the reduced mass the stretch of a bond to one of its atoms is too low, by up to about half where that atom is much the lighter. Reactants and products are each at their lowest found, and apart, from runs that aren't among those timed here. Free molecules and solids were relaxed in rev-vdW-DF2 too, in cells and meshes of their own, and each method has one cutoff for them and the slab. Atoms count as bonded within 1.22 times the sum of their covalent radii plus 0.1 Å, and hollows of different stacking aren't told apart.", "search": "The learned potential PET-MAD began 18 scans and 40 guesses with the bonds half made, and refined the lowest, which it also tried at 24 other places. Another learned potential climbed from 32 copies of the lowest tops. DFT tried 1 of the lowest paths, and a lower one may exist. Moves between sites and conformers are taken to be faster than the step. One calculator jumped between all these structures, which is the likely cause of any warning on its trajectory's energy.", "known_errors": ["Against 15 barriers of small molecules on Ru, Rh, Ir and NiAl, derived from measurements (three are those of functionals that match molecular beams, one of them RPBE), the mean absolute error was 0.41 eV (46% of the mean size) in rev-vdW-DF2, 0.50 (55%) in r²SCAN+rVV10, 0.35 (39%) in optB88-vdW and 0.16 (18%) in RPBE. On average rev-vdW-DF2 put the 7 from the gas 0.56 eV (77%) too low, the 5 splittings on the surface 0.29 eV (31%) too low and the 3 recombinations 0.28 eV (22%) too high. In rev-vdW-DF2, 29 differences between them of over 0.2 eV (0.87 on average) were 58% off, and 86% had the right sign. So rev-vdW-DF2 missed our pass mark (0.2 eV and 25%, with differences under 50% off and 85% right in sign). RPBE met it. Trends between faces are barely tested. No measured case had a halogen, a precursor or a large ligand, or was on Mo or a silicide.", "A random 162 steps were searched again on PET-MAD alone, about three times as hard and from another seed. In rev-vdW-DF2 its top was over 0.1 eV lower (about 14% of a typical barrier) in 24, and that much higher in 11. Only 10 of the lower ones were converged saddles that lead to the products, and those were at most 0.5 eV lower.", "As a test of the program alone, VASP made r²SCAN+rVV10 single points on the same structures for 1099 steps of smaller fragments without spin. Its barriers differed from our DFT code's by a mean 0.004 eV (0.6% of their mean size), and by at most 0.03."], "outcome": "The top is a saddle that was converged on DFT's forces, with a negative curvature along its mode. DFT relaxations from its two sides gave the structures before and after it. Those could stop at 0.05 eV/Å, so either may be a shelf and no true minimum.", "top_above_the_reactants_eV": {"rev-vdW-DF2": 1.62, "r²SCAN+rVV10": 1.97, "optB88-vdW": 1.74, "RPBE": 2.19, "range": "0.57 eV, 30% of their mean size (0.35 eV without RPBE)"}, "top_above_the_free_molecule_eV": {"rev-vdW-DF2": 1.05, "r²SCAN+rVV10": 1.38, "optB88-vdW": 1.16, "RPBE": 2.07, "range": "1.02 eV, 72% of their mean size (0.33 eV without RPBE)", "signs": "agree"}, "reaction_energy_eV": {"rev-vdW-DF2": -0.59, "r²SCAN+rVV10": 0.26, "optB88-vdW": -0.5, "RPBE": 0.18, "range": "0.85 eV, 222% of their mean size (0.85 eV without RPBE)", "signs": "differ"}, "rates": {"about": "By transition-state theory, at kT/h over the highest in free energy of the top and the two sides, with no tunnelling, diffusion or count of equivalent paths. Where two fragments meet, a constant is per site, and is to be multiplied by both coverages. The adsorbate's atoms vibrate harmonically on a rigid slab, with imaginary modes and those under 50 cm⁻¹ raised to that, which understates the entropy of what is loosely bound.", "°C": [200, 300, 400], "forward": {"rev-vdW-DF2_zero_point_change_to_the_top_eV": -0.09, "rev-vdW-DF2_prefactor_over_the_top_at_300_°C_per_s": "6.5e+11", "log10_rate_constant_per_s": {"rev-vdW-DF2": [-4.6, -1.7, 0.3], "r²SCAN+rVV10": [-8.3, -4.7, -2.3], "optB88-vdW": [-5.8, -2.7, -0.5], "RPBE": [-10.7, -6.7, -3.9], "range": [6.1, 5.0, 4.2], "range_without_RPBE": [3.7, 3.0, 2.6]}}, "backward": {"rev-vdW-DF2_zero_point_change_to_the_top_eV": -0.07, "rev-vdW-DF2_prefactor_over_the_top_at_300_°C_per_s": "2.4e+13", "log10_rate_constant_per_s": {"rev-vdW-DF2": [-9.6, -5.5, -2.6], "r²SCAN+rVV10": [-4.2, -1.0, 1.2], "optB88-vdW": [-9.7, -5.6, -2.7], "RPBE": [-7.4, -3.7, -1.1], "range": [5.5, 4.6, 3.9], "range_without_RPBE": [5.5, 4.6, 3.9]}}, "from_the_gas": {"about": "Of an ideal gas that is trapped at every collision, and then either leaves or takes this step, on 15 sites a nm².", "collisions_per_site_and_s_at_10_Pa": [15000.0, 14000.0, 13000.0], "log10_chance_per_collision": {"rev-vdW-DF2": [-14.3, -12.3, -10.9], "r²SCAN+rVV10": [-17.8, -15.2, -13.4], "optB88-vdW": [-15.5, -13.3, -11.8], "RPBE": [-25.2, -21.3, -18.6], "range": [10.9, 9.0, 7.7], "range_without_RPBE": [3.5, 2.9, 2.5]}}}, "in_rev-vdW-DF2": {"apart": {"N2*": "N to 1 Co", "N*": "N to 3 Co"}, "along_the_path": {"before": {"eV_against_the_top_on_the_structures_mesh": -1.19, "parting_N1–N2_Å": 1.24, "bonded": "N to 3 Co (×2)"}, "top": {"eV_against_the_top_on_the_structures_mesh": 0.0, "parting_N1–N2_Å": 1.77, "bonded": "N to 3 Co (×2)"}, "after": {"eV_against_the_top_on_the_structures_mesh": -1.99, "parting_N1–N2_Å": 2.82, "bonded": "N to 3 Co (×2)"}}, "at_the_top": {"bonds_to_the_slab_Å": {"N1–Co(s)": [1.76, 1.85, 1.88], "N2–Co(s)": [1.77, 1.89, 1.93]}, "own_bonds_Å": {"N1–N2": 1.77}, "bader_charge_e": -1.36, "bader_charges_e": {"N1": -0.69, "N2": -0.67}, "work_function_eV": {"clean": 5.21, "with_it": 5.44}, "d_band_centre_of_the_bonded_atoms_when_clean_eV": -1.39, "moment_of_the_cell_μB": {"clean": 106.89, "with_it": 104.25}, "largest_move_of_a_slab_atom_Å": 0.16, "wavenumbers_cm-1": "498i 214 305 363 484 507", "structure_Å": "N1 0.00 0.00 1.15; N2 0.06 -1.76 1.23; Co(s) -1.27 -0.90 0.14; Co(s) 1.32 -0.87 0.14; Co(s) 0.03 1.36 0.03; Co(s) 0.02 -3.08 0.05"}}, "notes": ["No barrier was sought between the gas and its adsorbed state."], "run_times": ["a search for a fragment's poses with the learned potential PET-MAD (66 atoms): 141 s on 16 vCPUs (Intel Xeon).", "a search for a step's saddles with the learned potential PET-MAD (66 atoms): 968 s on 16 vCPUs (Intel Xeon).", "rev-vdW-DF2 search for a saddle and its ends in our DFT code, with the learned potential PET-MAD choosing the steps (66 atoms): 1,584 s on 16 vCPUs (Intel Xeon).", "rev-vdW-DF2 relaxation of a slab in our DFT code (64 atoms): 82 s on 16 vCPUs (Intel Xeon).", "rev-vdW-DF2 single point on a slab in our DFT code, with a search for lower electronic states, 3 runs (64 to 66 atoms): 163 to 288 s each on 16 vCPUs (AMD EPYC, Intel Xeon).", "r²SCAN+rVV10 single point on a slab in our DFT code, with a search for lower electronic states, 2 runs (64 to 66 atoms): 273 to 307 s each on 16 vCPUs (AMD EPYC).", "optB88-vdW single point on a slab in our DFT code, with a search for lower electronic states, 2 runs (64 to 66 atoms): 120 to 343 s each on 16 vCPUs (AMD EPYC, Intel Xeon).", "RPBE single point on a slab in our DFT code, with a search for lower electronic states, 2 runs (64 to 66 atoms): 286 to 401 s each on 16 vCPUs (Intel Xeon).", "searches for saddles and their ends with a learned potential, and not DFT (66 atoms): 6 s on one shared H100.", "rev-vdW-DF2 force constants of an adsorbate by finite differences in our DFT code (66 atoms): 222 s on 16 vCPUs (AMD EPYC)."]}